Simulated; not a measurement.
{"step": "CH3CH2OH* → CH2CH2OH* + H*", "face": "Rh(111)", "about": "Part of a network of reactions for the thermal atomic layer deposition of Rh on itself. The slab was cut from the crystal at rev-vdW-DF2's lattice (a = 3.811 Å), and is 6.6 Å thick, with its lowest 50% of atoms held. In rev-vdW-DF2's tests of this slab with Cl, CO and an adatom, a finer k-mesh than the energies' moved an energy of adsorption by up to 0.01 eV (0.6%), a wider cell (where the site was the same) by 0.04 eV (2.1%), and more held layers by 0.06 eV (3.0%), where the percentages are of those energies' mean size. The clean slab has no moment in rev-vdW-DF2, but r²SCAN+rVV10 has a magnetic state that is 3 meV an atom lower, which isn't used.", "method": "Plane-wave PAW DFT in our DFT code. rev-vdW-DF2 made the structures and vibrations, from starts that learned potentials proposed, and r²SCAN+rVV10, optB88-vdW and RPBE are single points on those structures. optB88-vdW is close kin to rev-vdW-DF2, so their agreement shows little, and RPBE has no dispersion, so it binds large fragments too weakly. A star marks what is adsorbed. Each fragment is alone in its cell on a clean face, where a film that grows is crowded and rough. Energies are electronic, with no zero-point energy unless they say so. The slab is Rh64, with its lowest 32 atoms held, in a cell of 1.01 nm² by 25 Å, with a dipole correction. Its k-mesh is 2×2 shifted for structures and 3×3 shifted for energies, which are extrapolated from a Gaussian smearing of 0.2 eV. Each energy had a search for lower electronic states. rev-vdW-DF2's also tested for a magnet, and the other methods have spin only where it found one. Wavenumbers are with the slab held still, so by the reduced mass the stretch of a bond to one of its atoms is too low, by up to about half where that atom is much the lighter. Reactants and products are each at their lowest found, and apart, from runs that aren't among those timed here. Free molecules and solids were relaxed in rev-vdW-DF2 too, in cells and meshes of their own, and each method has one cutoff for them and the slab. Atoms count as bonded within 1.22 times the sum of their covalent radii plus 0.1 Å, and hollows of different stacking aren't told apart.", "search": "The learned potential PET-MAD began 18 scans and 40 guesses with the bonds half made, and refined the lowest, which it also tried at 24 other places. Another learned potential climbed from 32 copies of the lowest tops. DFT tried 1 of the lowest paths, and a lower one may exist. Moves between sites and conformers are taken to be faster than the step. One calculator jumped between all these structures, which is the likely cause of any warning on its trajectory's energy.", "known_errors": ["Against 15 barriers of small molecules on Ru, Rh, Ir and NiAl, derived from measurements (three are those of functionals that match molecular beams, one of them RPBE), the mean absolute error was 0.41 eV (46% of the mean size) in rev-vdW-DF2, 0.50 (55%) in r²SCAN+rVV10, 0.35 (39%) in optB88-vdW and 0.16 (18%) in RPBE. On average rev-vdW-DF2 put the 7 from the gas 0.56 eV (77%) too low, the 5 splittings on the surface 0.29 eV (31%) too low and the 3 recombinations 0.28 eV (22%) too high. In rev-vdW-DF2, 29 differences between them of over 0.2 eV (0.87 on average) were 58% off, and 86% had the right sign. So rev-vdW-DF2 missed our pass mark (0.2 eV and 25%, with differences under 50% off and 85% right in sign). RPBE met it. Trends between faces are barely tested. No measured case had a halogen, a precursor or a large ligand, or was on Mo or a silicide.", "A random 162 steps were searched again on PET-MAD alone, about three times as hard and from another seed. In rev-vdW-DF2 its top was over 0.1 eV lower (about 14% of a typical barrier) in 24, and that much higher in 11. Only 10 of the lower ones were converged saddles that lead to the products, and those were at most 0.5 eV lower.", "As a test of the program alone, VASP made r²SCAN+rVV10 single points on the same structures for 1099 steps of smaller fragments without spin. Its barriers differed from our DFT code's by a mean 0.004 eV (0.6% of their mean size), and by at most 0.03."], "outcome": "The top is a saddle that was converged on DFT's forces, with a negative curvature along its mode. DFT relaxations from its two sides gave the structures before and after it. Those could stop at 0.05 eV/Å, so either may be a shelf and no true minimum.", "top_above_the_reactants_eV": {"rev-vdW-DF2": 0.64, "r²SCAN+rVV10": 0.59, "optB88-vdW": 0.74, "RPBE": 0.91, "range": "0.32 eV, 44% of their mean size (0.15 eV without RPBE)"}, "top_above_the_free_molecule_eV": {"rev-vdW-DF2": -0.12, "r²SCAN+rVV10": -0.36, "optB88-vdW": -0.07, "RPBE": 0.96, "range": "1.32 eV, 350% of their mean size (0.29 eV without RPBE)", "signs": "differ, but only by RPBE's"}, "reaction_energy_eV": {"rev-vdW-DF2": -0.04, "r²SCAN+rVV10": -0.15, "optB88-vdW": 0.05, "RPBE": 0.28, "range": "0.43 eV, 331% of their mean size (0.20 eV without RPBE)", "signs": "differ"}, "rates": {"about": "By transition-state theory, at kT/h over the highest in free energy of the top and the two sides, with no tunnelling, diffusion or count of equivalent paths. Where two fragments meet, a constant is per site, and is to be multiplied by both coverages. The adsorbate's atoms vibrate harmonically on a rigid slab, with imaginary modes and those under 50 cm⁻¹ raised to that, which understates the entropy of what is loosely bound.", "°C": [200, 300, 400], "forward": {"rev-vdW-DF2_zero_point_change_to_the_top_eV": -0.14, "rev-vdW-DF2_prefactor_over_the_top_at_300_°C_per_s": "6.3e+11", "log10_rate_constant_per_s": {"rev-vdW-DF2": [6.5, 7.5, 8.1], "r²SCAN+rVV10": [7.0, 7.9, 8.5], "optB88-vdW": [5.4, 6.5, 7.3], "RPBE": [3.6, 5.1, 6.1], "range": [3.4, 2.8, 2.4], "range_without_RPBE": [1.6, 1.4, 1.2]}}, "backward": {"rev-vdW-DF2_zero_point_change_to_the_top_eV": -0.01, "rev-vdW-DF2_prefactor_over_the_top_at_300_°C_per_s": "1.2e+13", "log10_rate_constant_per_s": {"rev-vdW-DF2": [6.0, 7.3, 8.2], "r²SCAN+rVV10": [5.3, 6.7, 7.7], "optB88-vdW": [5.7, 7.1, 8.0], "RPBE": [6.4, 7.7, 8.5], "range": [1.1, 1.0, 0.8], "range_without_RPBE": [0.7, 0.6, 0.5]}}, "from_the_gas": {"about": "Of an ideal gas that is trapped at every collision, and then either leaves or takes this step, on 15 sites a nm².", "collisions_per_site_and_s_at_10_Pa": [12000.0, 11000.0, 10000.0], "log10_chance_per_collision": {"rev-vdW-DF2": [-2.4, -2.6, -2.8], "r²SCAN+rVV10": [-0.2, -0.6, -1.0], "optB88-vdW": [-2.9, -3.1, -3.2], "RPBE": [-13.8, -12.1, -10.9], "range": [13.6, 11.5, 9.9], "range_without_RPBE": [2.7, 2.5, 2.2]}}}, "in_rev-vdW-DF2": {"apart": {"CH3CH2OH*": "O to 1 Rh", "CH2CH2OH*": "C to 1 Rh; O to 1 Rh", "H*": "H to 3 Rh"}, "along_the_path": {"before": {"eV_against_the_top_on_the_structures_mesh": -0.59, "parting_C1–H2_Å": 1.11, "bonded": "O to 1 Rh"}, "top": {"eV_against_the_top_on_the_structures_mesh": 0.0, "parting_C1–H2_Å": 1.5, "bonded": "C to 1 Rh; H to 1 Rh; O to 1 Rh"}, "after": {"eV_against_the_top_on_the_structures_mesh": -0.55, "parting_C1–H2_Å": 2.51, "bonded": "C to 1 Rh; H to 3 Rh; O to 1 Rh"}}, "at_the_top": {"bonds_to_the_slab_Å": {"C1–Rh(s)": [2.24], "H2–Rh(s)": [1.66], "O8–Rh(s)": [2.24]}, "own_bonds_Å": {"C1–H3": 1.1, "C1–H4": 1.1, "C1–C5": 1.51, "C5–H6": 1.1, "C5–H7": 1.1, "C5–O8": 1.45, "O8–H9": 0.98}, "bader_charge_e": 0.02, "bader_charges_e": {"C1": -0.14, "H2": 0.03, "H3": 0.04, "H4": 0.04, "C5": 0.46, "H6": 0.02, "H7": 0.04, "O8": -1.03, "H9": 0.56}, "work_function_eV": {"clean": 5.43, "with_it": 4.46}, "d_band_centre_of_the_bonded_atoms_when_clean_eV": -1.77, "largest_move_of_a_slab_atom_Å": 0.14, "wavenumbers_cm-1": "899i 80 112 115 192 259 355 381 475 526 716 877 900 1020 1040 1146 1199 1295 1344 1377 1420 1722 2909 2932 2956 2972 3530", "structure_Å": "C1 0.00 0.00 2.37; H2 -0.57 0.94 1.35; H3 -0.12 -1.09 2.45; H4 -0.81 0.44 2.99; C5 1.33 0.49 2.90; H6 1.41 0.31 3.98; H7 1.47 1.56 2.71; O8 2.48 -0.15 2.28; H9 2.43 -1.12 2.41; Rh(s) -0.07 -0.07 0.14; Rh(s) 2.65 -0.05 0.05"}}, "notes": ["No barrier was sought between the gas and its adsorbed state."], "run_times": ["a search for a fragment's poses with the learned potential PET-MAD (73 atoms): 533 s on 16 vCPUs (AMD EPYC).", "a search for a step's saddles with the learned potential PET-MAD (73 atoms): 588 s on 16 vCPUs (AMD EPYC).", "rev-vdW-DF2 search for a saddle and its ends in our DFT code, with the learned potential PET-MAD choosing the steps (73 atoms): 649 s on 16 vCPUs (AMD EPYC).", "rev-vdW-DF2 relaxation of a slab in our DFT code (64 atoms): 27 s on 16 vCPUs (AMD EPYC).", "rev-vdW-DF2 single point on a slab in our DFT code, with a search for lower electronic states, 3 runs (64 to 73 atoms): 18 to 491 s each on 16 vCPUs (AMD EPYC).", "r²SCAN+rVV10 single point on a slab in our DFT code, with a search for lower electronic states, 2 runs (64 to 73 atoms): 101 to 166 s each on 16 vCPUs (AMD EPYC).", "optB88-vdW single point on a slab in our DFT code, with a search for lower electronic states, 2 runs (64 to 73 atoms): 40 to 72 s each on 16 vCPUs (AMD EPYC).", "RPBE single point on a slab in our DFT code, with a search for lower electronic states, 2 runs (64 to 73 atoms): 29 to 52 s each on 16 vCPUs (AMD EPYC).", "searches for saddles and their ends with a learned potential, and not DFT (73 atoms): 7 s on one shared H100.", "rev-vdW-DF2 force constants of an adsorbate by finite differences in our DFT code, 2 runs (73 atoms): 480 to 575 s each on 16 vCPUs (AMD EPYC)."]}